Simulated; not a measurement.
{"formula": "Sc2MnZnC", "space_group": "P4/mmm", "property": "altermagnetism and spin splitting", "method": {"name": "r²SCAN", "program": "dft", "known_error": "Its classing of a given order agreed with a second analysis for all 137 antiferromagnets in our tests, so it is as sure as the calculated order and structure."}, "notes": ["In the calculated order, spins are opposed in all of the Mn–Mn pairs at 3.90 Å and in none at 4.52 Å. The real crystal's pattern can be another.", "The remaining notes are on the crystal's structure and ground state.", "r²SCAN can give a metal moments that are too large, or that the real one lacks, and can choose the wrong order."], "values": {"is_altermagnet": false, "largest_spin_moment_within_a_sphere_μB": 2.91}, "structure": {"cell": {"a": 4.517, "c": 3.896}, "sites": [["Sc", "2e", 0, 0.5, 0.5], ["Mn", "1a", 0, 0, 0], ["Zn", "1c", 0.5, 0.5, 0], ["C", "1b", 0, 0, 0.5]], "relaxed_in": "r²SCAN", "starting_structure": "a calculated one from the Open Quantum Materials Database"}, "ground_state": {"method": "r²SCAN", "program": "dft", "energy_above_hull_meV_per_atom": 0, "magnetic_order": "antiferromagnetic"}, "notes_on_the_results": {"notes": ["It isn't an altermagnet, since a translation takes one spin's atoms to the other's, which makes the two spins' bands the same at every k-point. None of the orders that were searched is one."]}}